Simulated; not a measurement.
{"formula": "La2Ni4PdSb3", "space_group": "P-4m2", "property": "optical response and colour of a metal", "method": {"name": "r²SCAN", "program": "dft", "known_error": "In our tests on 21 metals, its reflectance near 633 nm missed the measured one by 4 percentage points in the median, but by 19 to 28 in copper, TiN and AuAl₂, and in an earlier test by 38 in VN."}, "notes": ["The spectrum is that of independent particles, without local fields or spin–orbit coupling. The free electrons' damping isn't calculated, but taken as 0.1 eV. The transitions between bands are smeared by 0.1 eV, and their lifetimes, which would smooth peaks and dips, are left out.", "A reflectance is a flat surface's at normal incidence, and the colour is that of its mirror reflection in daylight. They and ε are means over polarisations. The film is free-standing and has that mean ε, and the sunlight is AM1.5G. The sphere is far smaller than the wavelength, and a value for a range is a mean over photon energy. The dip is the lowest clear local minimum from 390 to 750 nm, and its place is only rough.", "r²SCAN misplaces the f levels of La, so the transitions from or to them are unreliable.", "The lowest plasmon is taken as the first energy at which ε₁ rises through zero with an ε₂ under 2, or under 5 if that zero is sharp. The strongest peak of energy loss can lie far higher. Over 8 eV ε₁ often grazes zero, so the plasmon can be many eV wide, and another zero could have counted. Its energy hasn't been tested against measurement."], "values": {"unscreened_plasma_energy_of_free_electrons_eV": 3.05, "least_unscreened_plasma_energy_over_polarisations_eV": 1.8, "polarisation_of_plasmon_and_onset": "across c", "lowest_plasmon_eV": 13.72, "interband_onset_eV": null, "reflectance_percent": {"450 nm": 41, "550 nm": 45, "633 nm": 46, "650 nm": 47}, "permittivity_at_633_nm": {"ε1": 1.6, "ε2": 14}, "dip_in_reflectance": {"wavelength_nm": 390, "reflectance_percent": 35}, "interband_ε2": {"0.5 eV": 56, "0.75 eV": 26, "1 eV": 24, "1.25 eV": 25, "1.5 eV": 22, "2 eV": 14, "3 eV": 8.8, "5 eV": 9.0}, "colour_CIELAB": {"L*": 73, "a*": -1, "b*": 5, "C*": 5}, "sunlight_absorbed_by_an_opaque_piece_percent": 48, "daylight_through_a_10_nm_film_percent": 32, "width_of_hyperbolic_range_eV": 0.0, "absorption_of_a_small_sphere_in_water_um2_per_um3": {"400 to 700 nm": 19, "700 to 1350 nm": 6.5}, "mean_interband_ε2_from_800_to_2500_nm": 27}, "structure": {"cell": {"a": 4.371, "c": 10.164}, "sites": [["La", "2g", 0, 0.5, 0.2505], ["Ni", "1a", 0, 0, 0], ["Ni", "1b", 0.5, 0.5, 0], ["Ni", "2g", 0, 0.5, 0.6269], ["Pd", "1c", 0.5, 0.5, 0.5], ["Sb", "1d", 0, 0, 0.5], ["Sb", "2g", 0, 0.5, 0.8723]], "relaxed_in": "r²SCAN", "starting_structure": "a calculated one from the Alexandria database"}, "ground_state": {"method": "r²SCAN", "program": "dft", "energy_above_hull_meV_per_atom": 45, "magnetic_order": "none"}, "notes_on_the_results": {"notes": ["The free electrons' plasma energy is 3.05 eV (3.5 across c and 1.8 along c). The plasmon is given for light polarised across c, where the crystal conducts best. That polarisation's ε₁ first rises through zero at 0.96 eV, but with an ε₂ of 23 that is too damped to count as a plasmon. The lowest zero that is sharp, or has little loss, is the plasmon at 13.72 eV.", "Up to 8 eV, the mean ε₂ of the transitions between bands has a local peak of 11 at 3.6 eV. For light polarised across c, the ε₂ of the transitions between bands is already over 1 at 0.3 eV, the lowest energy that is looked at, so no onset is given. A clear window, in which it stays under 1 just above the plasmon, is looked for only where the plasmon lies under 5 eV.", "At 633 nm, by axis, ε is 2.5 + 16i across c and −0.25 + 12i along c.", "The absorption of a small sphere of it in water has no strong, clear peak between 0.5 and 5 eV, but rises to 45 μm² per μm³ by 5 eV. The sphere's plasmon needs ε₁ near −3.5 and a small ε₂.", "From 0.96 eV to 2.04 eV, ε₁ is negative for one polarisation and positive for another, and that is the widest of several such stretches. But to count as hyperbolic it has to be larger in size than ε₂ in both, and no such range is 0.05 eV wide. Within that stretch it comes nearest at 1.35 eV, where ε is 3.5 + 25i across c and −3.8 + 28i along c."]}, "run_times": {"this_property": ["r²SCAN single point with independent-particle optics (10 atoms, 294 k-points, 147-point k-mesh for the optics, 187 bands, k·p interpolation between the k-points): 3.0 min on 4 vCPUs (AMD EPYC)."]}}